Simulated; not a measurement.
{"formula": "BaLaFeTiO6", "space_group": "F-43m", "property": "dielectric response", "method": {"name": "r²SCAN+U (U = 2.5 eV on Fe and 1.4 eV on Ti) finite displacements for the vibrations and the Born charges, by forces and Berry phases, and HSE06 perturbation theory for the electronic permittivity, at 0 K, in its magnetic order and averaged over that order's domains", "program": "dft", "known_error": "In our tests of this method on magnetic insulators in which HSE06 gave a value, most of them with a U, the electronic permittivity was typically 5% from the measured one (12 crystals, whose mean errors reached 10%), and the static one typically 7% (15, many measured at room temperature, whose mean errors reached 21%)."}, "notes": ["Perturbation theory here doesn't take r²SCAN with spin, so the electronic permittivity is HSE06's, on the same structure.", "The indices and the reflectance, at normal incidence, hold well below the gap and above the vibrations, and the polarisability is by Clausius and Mossotti's relation.", "Tensors have x along a and y in the plane of a and b, and a Born tensor is that of the atom at its site's listed position, with a row for each direction of the field.", "The listed frequencies are harmonic, at Γ and transverse, with each degenerate set given once, and a negative one is imaginary. Stability away from Γ wasn't calculated.", "The remaining notes are on the crystal's structure and ground state.", "In our tests on oxides, the gap in r²SCAN with a U missed measured ones by 0.5 eV on average, and was about as often too wide as too narrow.", "r²SCAN+U can choose the wrong magnetic order, or give one to a crystal that really has none."], "values": {"static_permittivity": null, "electronic_permittivity": 5.3, "ionic_permittivity": null, "refractive_index": 2.3, "principal_refractive_indices": [2.302, 2.302, 2.302], "birefringence": 0.0, "reflectance_below_the_gap": 0.155, "electronic_polarisability_Å3_per_formula_unit": 17.5, "static_permittivity_tensor": null, "electronic_permittivity_tensor": [[5.3, 0, 0], [0, 5.3, 0], [0, 0, 5.3]], "born_charges_e": [{"site": "Ba", "mean": 2.75}, {"site": "La", "mean": 4.48}, {"site": "Fe", "mean": 4.56}, {"site": "Ti", "mean": 6.18}, {"site": "O", "mean": -3.0, "tensor": [[-4.49, 0, 0], [0, -2.25, -0.18], [0, -0.18, -2.25]]}], "infrared_active_frequencies_cm-1": [-65, 160, 226, 373, 415, 537], "permittivity_that_each_adds": null, "other_optical_frequencies_cm-1": [-169, 269, 478, 777], "highest_polar_longitudinal_frequency_cm-1": 713}, "structure": {"cell": {"a": 7.931}, "sites": [["Ba", "4a", 0, 0, 0], ["La", "4b", 0.5, 0.5, 0.5], ["Fe", "4c", 0.25, 0.25, 0.25], ["Ti", "4d", 0.75, 0.75, 0.75], ["O", "24g", 0.5034, 0.25, 0.25]], "relaxed_in": "r²SCAN+U (U = 2.5 eV on Fe and 1.4 eV on Ti)", "starting_structure": "a calculated one from the Materials Project"}, "ground_state": {"method": "r²SCAN+U", "program": "dft", "energy_above_hull_meV_per_atom": 51, "magnetic_order": "antiferromagnetic"}, "notes_on_the_results": {"notes": ["The static permittivity is too unsure to count as a result. A vibration at Γ is imaginary, at 169i cm⁻¹, so in r²SCAN+U the crystal would distort, unless zero-point motion or heat holds it. The ions' response holds only at a minimum. Moving the atoms along the vibration at 169i cm⁻¹ would lower the space group to I-4, R3 or Cm, or further, depending on how its components are combined. From the electrons and the real vibrations alone, the static permittivity would be 30.2. That leaves out a polar vibration that came out imaginary or at zero, so a real crystal's value may be far higher for a field along that vibration's dipole.", "The lowest optical vibration's kinetic energy is 100% O, and the highest one's 100% O.", "For comparison, the crystal was relaxed again and calculated wholly in PBEsol, with a U of 3.5 eV on Fe. Its volume there is 1.8% smaller. Its gap on the k-mesh is then 1.79 eV. That gives a mean electronic permittivity of 6.64 and no firm static one, with the lowest vibration at 183i cm⁻¹. That relaxation, and any run in PBEsol with phonons or Berry phases, count in this record's times, but not in its values."]}, "run_times": {"this_property": ["r²SCAN+U finite-difference Γ-point phonons with their ground state (20 atoms, 64 k-points, spin-polarised): 8.3 min on 16 vCPUs (Intel Xeon).", "r²SCAN+U single point with Berry-phase polarisation, 17 runs (20 atoms, 5×5×5 k-mesh, spin-polarised): 29 to 91 s each on 16 vCPUs (Intel Xeon), summing to 14 min.", "HSE06 single point (20 atoms, 25 k-points, spin-polarised): 46 s on 16 vCPUs (Intel Xeon).", "HSE06 DFPT permittivity and Born charges with their ground state (20 atoms, 25 k-points, further k-points of its own for the field's response, spin-polarised): 5.0 min on 32 vCPUs (Intel Xeon).", "PBEsol+U single point, 2 runs (20 atoms, spin-polarised): 18 s (32 k-points) and 68 s (196 k-points) on 4 vCPUs (Intel Xeon).", "PBEsol+U relaxation (20 atoms, 32 k-points, spin-polarised, 5 steps): 29 s on 4 vCPUs (Intel Xeon).", "PBEsol+U single point with band energies, 2 runs (20 atoms, 196 k-points, spin-polarised): 26 s (bands at 7 k-points) and 56 s (bands at 35 k-points) on 16 vCPUs (Intel Xeon).", "PBEsol+U DFPT Γ-point phonons, permittivity and Born charges with their ground state (20 atoms, 64 k-points, further k-points of its own for the field's response, spin-polarised): 3.1 min on 16 vCPUs (Intel Xeon).", "Together these used 10 vCPU-hours."]}}